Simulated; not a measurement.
{"formula": "Be2TeS", "space_group": "I-42d", "property": "shifts of the vibrations at Γ with pressure", "method": {"name": "harmonic modes at Γ, from force constants by perturbation theory in r²SCAN, in cells with 2% less and more volume, with the shape and atoms relaxed", "program": "The DFT code, with our own scripts for the modes and their slopes", "known_error": "In our tests on 14 insulators without moments, half of 62 measured slopes, all under 10 cm⁻¹ per GPa, were met within 0.4, and nine in ten within 1.1."}, "notes": ["A Grüneisen parameter is −d ln ν/d ln V, and a slope is that times the frequency over the bulk modulus, both at zero pressure and 0 K.", "In our tests, two codes' Grüneisen parameters differed by up to 0.15 for lines above 170 cm⁻¹, and mostly by up to 0.4 for those from 90 to 150, and none under 90 was compared. For a line near 90 cm⁻¹ that pressure softens fast, they were −5.9 and −4.4.", "Polar modes are taken at their transverse frequencies.", "The values leave out spin–orbit coupling.", "The remaining notes are on the crystal's structure and ground state.", "The gap in r²SCAN is typically 20 to 30% too narrow, by our tests.", "With spin–orbit coupling a gap in r²SCAN is usually too narrow, so it needn't be nearer the real one than the gap without."], "values": {"highest_mode_slope_cm-1_per_GPa": 8.7, "highest_mode_gruneisen_parameter": 1.1, "least_gruneisen_parameter_of_modes_from_50_cm-1": 0.2, "modes": [{"frequency_cm-1": 127, "symmetry": "E", "allowed_in": "Raman and infrared", "gruneisen_parameter": 0.2, "slope_cm-1_per_GPa": 0.4, "kinetic_energy_and_motion": "Te 93%"}, {"frequency_cm-1": 147, "symmetry": "B1", "allowed_in": "Raman", "gruneisen_parameter": 0.6, "slope_cm-1_per_GPa": 1.1, "kinetic_energy_and_motion": "Te 96%"}, {"frequency_cm-1": 194, "symmetry": "B2", "allowed_in": "Raman and infrared", "gruneisen_parameter": 0.29, "slope_cm-1_per_GPa": 0.7, "kinetic_energy_and_motion": "S 61%, Te 25%"}, {"frequency_cm-1": 215, "symmetry": "E", "allowed_in": "Raman and infrared", "gruneisen_parameter": 0.45, "slope_cm-1_per_GPa": 1.3, "kinetic_energy_and_motion": "S 60%, Te 22%, Be 19%"}, {"frequency_cm-1": 267, "symmetry": "E", "allowed_in": "Raman and infrared", "gruneisen_parameter": 0.72, "slope_cm-1_per_GPa": 2.6, "kinetic_energy_and_motion": "S 84%"}, {"frequency_cm-1": 307, "symmetry": "B1", "allowed_in": "Raman", "gruneisen_parameter": 0.93, "slope_cm-1_per_GPa": 3.8, "kinetic_energy_and_motion": "S 93%"}, {"frequency_cm-1": 432, "symmetry": "E", "allowed_in": "Raman and infrared", "gruneisen_parameter": 1.54, "slope_cm-1_per_GPa": 8.8, "kinetic_energy_and_motion": "Be 95%"}, {"frequency_cm-1": 452, "symmetry": "E", "allowed_in": "Raman and infrared", "gruneisen_parameter": 2.27, "slope_cm-1_per_GPa": 13.7, "kinetic_energy_and_motion": "Be 82%, S 16%; stretches Be–S"}, {"frequency_cm-1": 474, "symmetry": "B2", "allowed_in": "Raman and infrared", "gruneisen_parameter": 1.69, "slope_cm-1_per_GPa": 10.7, "kinetic_energy_and_motion": "Be 96%; stretches Be–S"}, {"frequency_cm-1": 480, "symmetry": "B1", "allowed_in": "Raman", "gruneisen_parameter": 1.74, "slope_cm-1_per_GPa": 11.1, "kinetic_energy_and_motion": "Be 94%; stretches Be–S"}, {"frequency_cm-1": 501, "symmetry": "B2", "allowed_in": "Raman and infrared", "gruneisen_parameter": 1.68, "slope_cm-1_per_GPa": 11.2, "kinetic_energy_and_motion": "Be 80%, S 18%; stretches Be–S"}, {"frequency_cm-1": 504, "symmetry": "A1", "allowed_in": "Raman", "gruneisen_parameter": 1.08, "slope_cm-1_per_GPa": 7.3, "kinetic_energy_and_motion": "Be 100%"}, {"frequency_cm-1": 506, "symmetry": "E", "allowed_in": "Raman and infrared", "gruneisen_parameter": 1.58, "slope_cm-1_per_GPa": 10.7, "kinetic_energy_and_motion": "Be 80%, S 19%; stretches Be–S"}, {"frequency_cm-1": 512, "symmetry": "A2", "allowed_in": "neither Raman nor infrared", "gruneisen_parameter": 1.03, "slope_cm-1_per_GPa": 7.1, "kinetic_energy_and_motion": "Be 100%"}, {"frequency_cm-1": 590, "symmetry": "A2", "allowed_in": "neither Raman nor infrared", "gruneisen_parameter": 1.1, "slope_cm-1_per_GPa": 8.7, "kinetic_energy_and_motion": "Be 100%; stretches Be–S"}], "bulk_modulus_GPa": 75, "percent_change_of_axes_for_1_percent_of_volume": {"a": 0.34, "c": 0.32}}, "structure": {"cell": {"a": 5.266, "c": 10.492}, "sites": [["Be", "8d", 0.2965, 0.25, 0.125], ["Te", "4a", 0, 0, 0], ["S", "4b", 0, 0, 0.5]], "relaxed_in": "r²SCAN", "starting_structure": "a calculated one from the Alexandria database"}, "ground_state": {"method": "r²SCAN", "program": "dft", "energy_above_hull_meV_per_atom": 72, "magnetic_order": "none"}, "notes_on_the_results": {"notes": ["A separate calculation of its harmonic spectrum, by frozen waves, found no imaginary mode at its own wavevectors."]}, "run_times": {"this_property": ["r²SCAN relaxation in a fixed cell, 5 runs (8 atoms, 245 k-points): from 7 s (1 step) to 13 s (2 steps) on 4 vCPUs (AMD EPYC), summing to 52 s.", "r²SCAN DFPT Γ-point phonons with their ground state, 3 runs (8 atoms, 5×5×5 k-mesh): 10 to 28 s each on 16 vCPUs, summing to 50 s.", "Together these used 17 vCPU-minutes."]}}